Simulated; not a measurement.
{"formula": "PbEuI4", "space_group": "C2/m", "property": "Bader charges", "method": {"name": "r²SCAN+rVV10, with Bader's analysis of the density", "program": "our DFT code", "known_error": "In our tests on over 100 crystals, our DFT code's and VASP's mean charges of an element differed by 0.01 e in the median, and by about 0.3 e at most, in perchlorates, where our DFT code's match a calculation with all the electrons."}, "notes": ["Sites are numbered by element in the order of the structure's list, and are given only where an element's atoms differ by 0.05 e or more.", "A Bader charge is not an oxidation state: in a salt it's usually smaller, and in an alloy it also counts how the atoms share the space.", "Our own script averages the atoms' charges, and gives any maximum of the density on a bond between two like atoms of a non-metal or metalloid to those atoms.", "The values leave out spin–orbit coupling.", "The remaining notes are on the crystal's structure and ground state.", "r²SCAN can make the volume of a compound of divalent Eu 5% too small.", "r²SCAN puts europium's filled 4f states too high, so the real gap may be much wider than r²SCAN's.", "The ground state's two gaps alone don't show whether spin–orbit coupling has inverted the bands.", "With spin–orbit coupling a gap in r²SCAN+rVV10 is usually too narrow, unless the bands are inverted, so it needn't be nearer the real one than the gap without.", "r²SCAN+rVV10 can choose the wrong magnetic order, or give one to a crystal that really has none."], "caution": "The crystal's structure or ground state is in some doubt; see the notes after the results.", "values": {"mean_charges_e": {"Pb": 1.0, "Eu": 1.46, "I": -0.62}, "charges_of_unlike_sites_e": {"I1": -0.65, "I2": -0.58}, "mean_basin_volumes_Å3": {"Pb": 26.9, "Eu": 22.1, "I": 51.6}}, "structure": {"cell": {"a": 16.109, "b": 4.602, "c": 8.003, "beta": 119.67}, "sites": [["Pb", "2a", 0, 0, 0], ["Eu", "2d", 0, 0.5, 0.5], ["I", "4i", 0.131, 0, 0.7977], ["I", "4i", 0.368, 0, 0.7011]], "relaxed_in": "r²SCAN+rVV10", "starting_structure": "a calculated one, made by putting other elements into a structure from the Materials Project or the Crystallography Open Database and relaxing it with the learned potential PET-OMat"}, "ground_state": {"method": "r²SCAN+rVV10", "program": "our DFT code", "energy_above_hull_meV_per_atom": 4, "magnetic_order": "ferromagnetic", "kind_of_order_is_decided_in_this_method": false}, "notes_on_the_results": {"notes": ["The remaining notes are on the crystal's structure and ground state.", "The magnetic order is undecided, since the lowest states are too close to rank with confidence."]}, "run_times": {"this_property": ["Our DFT code, r²SCAN+rVV10 single point with Bader charges (6 atoms, 200 k-points, spin-polarised): 32 s on 16 vCPUs (Intel Xeon)."]}}